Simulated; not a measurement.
{"formula": "Tl2TcBr4Cl2", "space_group": "C2/m", "property": "orbital make-up of the electronic states", "method": {"name": "r²SCAN+rVV10, with Löwdin's projections of the states", "program": "our DFT code", "known_error": "In our tests on 61 crystals, our DFT code and VASP agreed within 0.05 eV on a centre and 1 point on a share nine times in ten, but another choice of orbitals often changes a share by 10 to 60% of itself, and typically moves a centre by 0.1 eV, or by 0.3 for an early metal's d and 0.7 for a metal's p."}, "notes": ["Our DFT code projects the states on free atoms' orbitals, made orthogonal by Löwdin's method, and our own script averages over energy, so counts and shares are approximate.", "A shell's centre is the mean energy of the middle 80% of its filled states, over all its element's atoms, and its marks are the means around their 10% and 90% points. Its count includes its share of the bonds, so a formally empty shell has one too.", "The shares of the highest filled and the lowest empty state are means over any states that are degenerate with them. Those within 0.3 eV can differ, since a flatter band nearby can outweigh that state.", "The rest of the states lies in shells that aren't named, such as most elements' outer s, or in no orbital, as between the atoms. Most metals' empty p shells aren't projected on, so their neighbours' counts and shares take in part of that weight.", "These states are calculated without spin–orbit coupling, which would split Br 4p and Tl 6p.", "The remaining notes are on the crystal's structure and ground state.", "Without a U, the gap in r²SCAN+rVV10 of a compound with moments on an open d shell can be several times too narrow.", "r²SCAN+rVV10 can choose the wrong magnetic order, or give one to a crystal that really has none."], "structure": {"cell": {"a": 12.011, "b": 7.23, "c": 7.369, "beta": 127.24}, "sites": [["Tl", "4i", 0.2486, 0, 0.7276], ["Tc", "2a", 0, 0, 0], ["Br", "8j", 0.0231, 0.2449, 0.7823], ["Cl", "4i", 0.2435, 0, 0.2811]], "relaxed_in": "r²SCAN+rVV10", "starting_structure": "a calculated one from the Alexandria database"}, "values": {"filled_shells": {"Tl 6s": {"electrons_per_atom": 2.0, "centre_eV": -3.34, "lower_mark_eV": -4.8, "upper_mark_eV": -0.6}, "Tl 6p": {"electrons_per_atom": 0.8, "centre_eV": null, "lower_mark_eV": null, "upper_mark_eV": -0.8}, "Tc 4d": {"electrons_per_atom": 5.2, "centre_eV": -2.77, "lower_mark_eV": -4.4, "upper_mark_eV": -0.2}, "Br 4p": {"electrons_per_atom": 5.3, "centre_eV": -1.85, "lower_mark_eV": -4.0, "upper_mark_eV": -0.5}, "Cl 3p": {"electrons_per_atom": 5.4, "centre_eV": -2.32, "lower_mark_eV": -4.3, "upper_mark_eV": -0.7}}, "shares_within_0.3_eV_of_the_valence_band_top_percent": {"Br 4p": 42, "Tc 4d": 32, "Cl 3p": 15, "Tl 6s": 8, "Tl 6p": 2, "the rest": 1}, "shares_within_0.3_eV_of_the_conduction_band_bottom_percent": {"Tc 4d": 77, "Br 4p": 15, "Tl 6p": 4, "Tl 6s": 1, "Cl 3p": 1, "the rest": 2}, "shares_of_the_highest_filled_state_percent": {"Br 4p": 42, "Tc 4d": 32, "Cl 3p": 15, "Tl 6s": 10, "the rest": 1}, "shares_of_the_lowest_empty_state_percent": {"Tc 4d": 80, "Br 4p": 10, "Tl 6p": 6, "Tl 6s": 1, "the rest": 2}}, "ground_state": {"method": "r²SCAN+rVV10", "program": "our DFT code", "energy_above_hull_meV_per_atom": 0, "magnetic_order": "antiferromagnetic"}, "notes_on_the_results": {"notes": ["Part of Tl 6p lies far down, among the s bands, which pull its lower mark down to −14.5 eV, and can pull its centre too, which comes out at −4.78 eV, so neither is given as a value.", "Energies are from the valence-band top, and states are counted down to −12 eV, or −17 for Tl 6s, Tl 6p, Br 4p and Cl 3p. A shell may have gaps between its marks, so its centre is a mean and needn't be a level. Weight in a distant band can pull a mark far out, and the centre too."]}, "run_times": {"this_property": ["Our DFT code, r²SCAN+rVV10 single point with density of states (18 atoms, 48 k-points, 384-point k-mesh for the density of states, spin-polarised): 62 s on 16 vCPUs (AMD EPYC)."]}}